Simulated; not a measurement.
{"formula": "AgGaI3Br", "space_group": "P1", "property": "spin–orbit splittings at the band edges", "method": {"name": "r²SCAN with spin–orbit coupling", "program": "dft", "known_error": "In our tests on 11 semiconductors with no atom heavier than tellurium, r²SCAN's split-off energies were typically 5% under the measured ones (in Carrier and Wei, arXiv:cond-mat/0403409), while its gaps are usually too narrow, and its spin splittings have had only one test against measurement (Sakano et al., arXiv:1205.3005)."}, "notes": ["The bands, and so the gap, were made self-consistent with spin–orbit coupling, with no atom moved.", "Coordinates of k are in the reciprocal axes of the conventional cell.", "The remaining notes are on the crystal's structure and ground state.", "r²SCAN+rVV10 puts Cu's and Ag's filled d levels too high, so such a compound's gap is typically 1 to 2 eV too narrow, and can close.", "With spin–orbit coupling a gap in r²SCAN+rVV10 is usually too narrow, so it needn't be nearer the real one than the gap without."], "values": {"r²SCAN_gap_without_the_coupling_eV": 2.8, "r²SCAN_gap_with_the_coupling_eV": 2.59, "valence_top_at": "near k = (0.01, −0.01, 0.01)", "conduction_bottom_at": "near k = (0.48, 0.5, 0.46)", "valence_spin_splitting_meV": 7, "valence_spin_splitting_coefficient_α_eV_Å": 0.19, "conduction_spin_splitting_meV": 15, "conduction_spin_splitting_coefficient_α_eV_Å": 0.2}, "structure": {"cell": {"a": 6.193, "b": 6.215, "c": 7.184, "alpha": 64.14, "beta": 64.51, "gamma": 88.51}, "sites": [["Ag", "1a", 0, 0, 0], ["Ga", "1a", 0.7571, 0.2561, 0.5003], ["I", "1a", 0.1452, 0.1595, 0.2463], ["I", "1a", 0.4216, 0.8725, 0.7406], ["I", "1a", 0.6103, 0.6028, 0.2541], ["Br", "1a", 0.8457, 0.3733, 0.7358]], "relaxed_in": "r²SCAN+rVV10", "starting_structure": "a calculated one from the Open Quantum Materials Database"}, "ground_state": {"method": "r²SCAN+rVV10", "program": "dft", "energy_above_hull_meV_per_atom": 2, "magnetic_order": "none"}, "notes_on_the_results": {"notes": ["Without the coupling, neither edge is a threefold level that lies clear of the other bands, so no split-off energy is given.", "Spins at the valence edge: the band's two branches lie 7.0 meV apart. The edge lies 0.019 Å⁻¹ from Γ, where time reversal makes them meet, and 1.0 meV higher than the band there. Near Γ they part by 2αk, with a linear coefficient α of 0.19 eV Å roughly along [0 1 −1] and next to nothing across it. The spins keep mostly to one axis, roughly along [3 −1 −1]. Their component along it makes up 100% of their squared length, with each direction of k weighted by its splitting squared. But the spin–orbit field that splits the branches keeps less to one axis than the spins do, since they follow it more fully along some axes than along others. The field's share, which is the largest α² over the sum of α² along α's three principal axes, is 94%, and counts as the overall share. Rashba's pattern makes up 48% of the spins' squared length, with the same weights.", "Spins at the conduction edge: the band's two branches lie 15 meV apart. The edge lies 0.041 Å⁻¹ from the zone-boundary point k = (0.5, 0.5, 0.5), where time reversal makes them meet, and 2.5 meV lower than the band there. Near that point they part by 2αk, with a linear coefficient α of 0.20 eV Å roughly along [1 −1 3], 0.09 roughly along [3 −1 −2], and next to nothing at right angles to both. The spins mix Rashba's pattern with a radial one. Their component along any one axis makes up at most 79% of their squared length, with each direction of k weighted by its splitting squared. Rashba's pattern makes up 59% of the spins' squared length, with the same weights."]}, "run_times": {"this_property": ["r²SCAN single point, 2 runs (6 atoms): 14 s (48 k-points) and 36 s (180 k-points) on 4 vCPUs (AMD EPYC).", "r²SCAN single point with band energies (6 atoms, 48 k-points, bands at 196 k-points): 15 s on 16 vCPUs (AMD EPYC).", "r²SCAN single point with band energies (6 atoms, 48 k-points, bands at 31 k-points): 18 s on 4 vCPUs (AMD EPYC).", "r²SCAN+SOC single point with band energies (6 atoms, 48 k-points, with a search for the band edges over many further k-points): 39 s on 16 vCPUs (AMD EPYC).", "Together these used 19 vCPU-minutes."]}}